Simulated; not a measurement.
{"formula": "Tl2ZrI2Br4", "space_group": "C2/m", "property": "spin–orbit splittings at the band edges", "method": {"name": "r²SCAN with spin–orbit coupling", "program": "dft", "known_error": "In our tests on 11 semiconductors with no atom heavier than tellurium, r²SCAN's split-off energies were typically 5% under the measured ones (in Carrier and Wei, arXiv:cond-mat/0403409), while its gaps are usually too narrow, and its spin splittings have had only one test against measurement (Sakano et al., arXiv:1205.3005)."}, "notes": ["The bands, and so the gap, were made self-consistent with spin–orbit coupling, with no atom moved.", "The crystal has an inversion, which with time reversal keeps every level twofold, so no band's spins are split.", "Coordinates of k are in the reciprocal axes of the conventional cell.", "The remaining notes are on the crystal's structure and ground state.", "The gap of a halide in r²SCAN+rVV10 is typically 25 to 35% too narrow, by our tests.", "With spin–orbit coupling a gap in r²SCAN+rVV10 is usually too narrow, so it needn't be nearer the real one than the gap without."], "values": {"r²SCAN_gap_without_the_coupling_eV": 2.46, "r²SCAN_gap_with_the_coupling_eV": 2.32, "valence_top_at": "near k = (0.33, 0, −0.08)", "conduction_bottom_at": "Γ", "valence_spin_splitting_meV": 0, "valence_spin_splitting_coefficient_α_eV_Å": 0, "conduction_spin_splitting_meV": 0, "conduction_spin_splitting_coefficient_α_eV_Å": 0}, "structure": {"cell": {"a": 13.564, "b": 7.373, "c": 7.467, "beta": 123.91}, "sites": [["Tl", "4i", 0.2461, 0, 0.7919], ["Zr", "2a", 0, 0, 0], ["I", "4i", 0.2511, 0, 0.3266], ["Br", "8j", 0.0332, 0.249, 0.7889]], "relaxed_in": "r²SCAN+rVV10", "starting_structure": "a calculated one from the Alexandria database"}, "ground_state": {"method": "r²SCAN+rVV10", "program": "dft", "energy_above_hull_meV_per_atom": 11, "magnetic_order": "none"}, "notes_on_the_results": {"notes": ["Without the coupling, the conduction edge at Γ has three levels within 161 meV. With it, the second pair of levels there lies 33 meV higher than the first, and the third 180 meV higher. The closest fit to one threefold level has a split-off energy of 45 meV. That doesn't count as a value, since unrelated levels can fit so small an energy by chance.", "Without the coupling, the valence edge isn't a threefold level that lies clear of the other bands, so it gets no split-off energy."]}, "run_times": {"this_property": ["r²SCAN single point, 2 runs (9 atoms): 17 s (3×3×3 k-mesh) and 20 s (5×5×5 k-mesh) on 4 vCPUs (Intel Xeon).", "r²SCAN single point with band energies (9 atoms, 3×3×3 k-mesh, bands at 85 k-points): 9 s on 16 vCPUs (Intel Xeon).", "r²SCAN single point with band energies, 2 runs (9 atoms, 3×3×3 k-mesh): 16 s (bands at 15 k-points) and 26 s (bands at 49 k-points) on 4 vCPUs (Intel Xeon).", "r²SCAN+SOC single point with band energies (9 atoms, 3×3×3 k-mesh, with a search for the band edges over many further k-points): 6 s on 16 vCPUs (Intel Xeon).", "Together these used 9.3 vCPU-minutes."]}}